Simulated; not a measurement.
{"formula": "Cs2Pm2PaSe6", "space_group": "C2/m", "property": "effective masses", "method": {"name": "r²SCAN+rVV10 without spin–orbit coupling or phonons, as the bare bands' conductivity masses, averaged over each edge's carriers at 300 K", "program": "Our DFT code and BoltzTraP2 26.3.1", "known_error": "We have no test on magnets or on bands as narrow as its holes', whose masses depend strongly on the functional, and whose real carriers often hop as small polarons."}, "notes": ["A carrier's mass is the harmonic mean over directions.", "The distance to the next band is the least at one k-point, among the states within 0.1 eV of the edge.", "A density-of-states mass is that of one band with both spins which would hold as many carriers.", "Real 4f levels, which are left out, can lie within the gap, and then take the place of a band edge.", "The moments are held in their order, which a real crystal may have lost at 300 K. Another order, even of nearly the same energy, can halve or double a heavy mass.", "Values are capped at 50 mₑ. A heavier mass is only rough, and the interpolation's noise can make it far too light.", "In reality an actinide's 5f bands are much changed by spin–orbit coupling and by correlation, which are left out, so the figures for any edge that is made of them are only a rough guide.", "Coordinates of k are in the reciprocal axes of the conventional cell.", "The remaining notes are on the crystal's structure and ground state.", "Few compounds of Pa have been made, so a missing competing phase is likelier than usual.", "Pm is calculated as trivalent, with its 4f electrons held in the core, so their moment and levels are left out. Its PAW file is pslibrary's, regenerated with an added f projector that was set by agreement with VASP.", "A partly filled 5f shell has several states in r²SCAN, and a calculation can end in one that is up to 0.1 eV per atom above the lowest, with another gap and another ranking of the magnetic orders.", "r²SCAN puts the filled 5f levels of protactinium too high and the empty ones too low, so the real gap may be much wider than r²SCAN's.", "The ground state's values with spin–orbit coupling are our DFT code's without it, plus the changes that VASP finds in r²SCAN, since our DFT code can't add it with our PAW files that hold 4f electrons in the core.", "r²SCAN+rVV10 can choose the wrong magnetic order, or give one to a crystal that really has none."], "caution": "Some of these results are doubtful; see the notes after them.", "values": {"electron_mass_mₑ": 1.4, "electron_masses_by_direction_mₑ": {"at 16° from the normal to the bc plane": 1.1, "along b": 1.3, "at 16° from c": 1.8}, "electron_density_of_states_mass_mₑ": 1.1, "effective_density_of_conduction_states_at_300_K_per_cm3": 3e+19, "conduction_bottom_at": "zone-boundary point k = (0, 1, 0)", "distance_to_the_next_conduction_band_of_its_spin_eV": 0.03, "distance_to_the_conduction_bottom_of_the_other_spin_eV": 0.08, "hole_mass_mₑ": "over 50", "hole_masses_by_direction_mₑ": {"along a": 44, "along b": "over 50", "normal to the ab plane": "over 50"}, "hole_density_of_states_mass_mₑ": 12, "effective_density_of_valence_states_at_300_K_per_cm3": 1e+21, "valence_top_at": "Γ", "distance_to_the_next_valence_band_of_its_spin_eV": 1.8, "distance_to_the_valence_top_of_the_other_spin_eV": 1.77}, "structure": {"cell": {"a": 7.368, "b": 12.738, "c": 8.836, "beta": 106.46}, "sites": [["Cs", "4g", 0, 0.1693, 0], ["Pm", "4h", 0, 0.3335, 0.5], ["Pa", "2c", 0, 0, 0.5], ["Se", "4i", 0.2617, 0, 0.3132], ["Se", "8j", 0.2264, 0.1628, 0.6871]], "relaxed_in": "r²SCAN+rVV10", "starting_structure": "a calculated one from the Alexandria database"}, "ground_state": {"method": "r²SCAN+rVV10", "program": "our DFT code", "energy_above_hull_meV_per_atom": 0, "magnetic_order_without_4f_moments": "ferromagnetic", "kind_of_order_is_decided_in_this_method": false}, "notes_on_the_results": {"notes": ["Holes, whose edge lies at Γ: 43.6 mₑ along a, 65 along b and 1700 normal to the ab plane, with a harmonic mean of 77. Their density-of-states mass, that of one band with both spins which would hold as many carriers as all their valleys do, is 11.8 mₑ. At the edge's own wavevector, the next band of its spin lies 1.86 eV lower. Among the states within 0.1 eV of the edge, that vertical distance falls to about 1.80 eV. The other spin's edge lies about 1.77 eV lower.", "HSE06 puts the valence top at zone-boundary point k = (0, 1, 0), so the holes' masses may differ from these.", "The gap of these bands, 0.69 eV, is well under HSE06's, 2.02, so their edges may be other states than the real ones, or have other shapes.", "The remaining notes are on the crystal's structure and ground state.", "The ground state's moments on protactinium are the spins alone, without the orbital moments that spin–orbit coupling brings. The real moments on protactinium, and their order, may be quite different, or they may vanish.", "The magnetic order is undecided, since the lowest states are too close to rank with confidence."]}, "run_times": {"this_property": ["Our DFT code, r²SCAN+rVV10 single point with band energies, 5 runs (11 atoms, 100 k-points, spin-polarised): from 33 s (bands at 320 k-points) to 2.8 min (bands at 249 k-points) on 16 vCPUs, summing to 6.8 min.", "BoltzTraP2, band interpolation and Boltzmann transport (11 atoms, 9 bands, 557 irreducible k-points): 9 s on 4 vCPUs (AMD EPYC).", "Together these used 1.8 vCPU-hours."]}}